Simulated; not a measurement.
{"formula": "SrAg2ZrF8", "space_group": "Pmmm", "property": "elastic stiffness", "method": {"name": "r²SCAN, from the stresses under strains of about 1% with the atoms relaxed, at 0 K", "program": "dft", "known_error": "In our tests of r²SCAN on semiconductors and insulators without moments, the bulk modulus was typically 6% from the measured one (167 crystals), and the shear modulus 4%, mostly too high (57)."}, "notes": ["The constants are the independent ones, in Voigt's notation, with x along a and y in the plane of a and b.", "The first three moduli are a polycrystal's, as Hill's means of Reuss's and Voigt's bounds, and they give the sound speeds and the Debye temperature. The hydrostatic bulk modulus is a single crystal's, in the limit of zero pressure. The minimum conductivity is Cahill's estimate of what vibrations alone would carry in the same solid fully disordered, at high temperature, and isn't the crystal's.", "An elastically stable crystal can still have unstable vibrations.", "The remaining notes are on the crystal's structure and ground state.", "r²SCAN puts Cu's and Ag's filled d levels too high, so such a compound's gap is typically 1 to 2 eV too narrow, and can close."], "values": {"bulk_modulus_GPa": 72.7, "shear_modulus_GPa": 23.3, "young_modulus_GPa": 63.3, "poisson_ratio": 0.36, "elastically_stable": true, "elastic_constants_GPa": {"C11": 135, "C12": 51.1, "C13": 56.1, "C22": 103, "C23": 46.6, "C33": 116, "C44": 15.7, "C55": 28.2, "C66": 14.3}, "density_g_per_cm3": 5.18, "hydrostatic_bulk_modulus_GPa": 72.0, "bulk_modulus_bounds_GPa": [72.0, 73.5], "shear_modulus_bounds_GPa": [21.7, 25.0], "universal_anisotropy_index": 0.77, "bulk_over_shear_modulus": 3.12, "young_moduli_along_x_y_z_GPa": [98.4, 76.3, 84.8], "linear_compressibilities_along_x_y_z_per_TPa": [3.17, 6.05, 4.66], "longitudinal_sound_speed_km_per_s": 4.48, "transverse_sound_speed_km_per_s": 2.12, "mean_sound_speed_km_per_s": 2.39, "debye_temperature_K": 291, "minimum_lattice_thermal_conductivity_W_per_m_K": 0.81}, "structure": {"cell": {"a": 3.824, "b": 5.863, "c": 7.816}, "sites": [["Ag", "2q", 0, 0, 0.2437], ["Sr", "1f", 0.5, 0.5, 0], ["Zr", "1h", 0.5, 0.5, 0.5], ["F", "2m", 0, 0.2518, 0], ["F", "2n", 0, 0.3037, 0.5], ["F", "4v", 0.5, 0.285, 0.2909]], "relaxed_in": "r²SCAN", "starting_structure": "a calculated one from the Alexandria database"}, "ground_state": {"method": "r²SCAN", "program": "dft", "energy_above_hull_meV_per_atom": 70, "magnetic_order": "none"}, "run_times": {"this_property": ["r²SCAN relaxation in a fixed cell for the elastic constants, 6 runs (12 atoms, 108 k-points): from 8 s (4 steps) to 13 s (5 steps) on 16 vCPUs (AMD EPYC), summing to 61 s.", "r²SCAN relaxation in a fixed cell for the elastic constants (12 atoms, 108 k-points, 2 steps): 15 s on 4 vCPUs (AMD EPYC).", "Together these used 17 vCPU-minutes."]}}